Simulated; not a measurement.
{"title": "First ligand exchange, on α-cristobalite SiO₂(101) with 4.9 single silanols per nm²: Sn(tBu)(NMe₂)₃ binds at O–H and loses NMe₂ as HNMe₂", "sort": "first ligand exchange", "process": "Steps of this sort occur in a precursor's half-cycle of atomic layer deposition. These molecules and this surface are one of many combinations that were calculated for comparison, and need not be a working process.", "equation": "O–H* + Sn(tBu)(NMe₂)₃ → O–Sn(tBu)(NMe₂)₂* + HNMe₂", "notation": "A star marks what is bound to the surface. tBu is tert-butyl and NMe₂ is dimethylamido.", "surface": "α-cristobalite SiO₂(101) with 4.9 single silanols per nm²", "molecules": ["Sn(tBu)(NMe₂)₃, (tert-butyl)tris(dimethylamido)tin", "HNMe₂, dimethylamine"], "series": [{"series": "on several surfaces: Sn(tBu)(NMe₂)₃ binds at X–H and loses NMe₂ as HNMe₂", "what_changes": "the surface", "here": "α-cristobalite SiO₂(101) with 4.9 single silanols per nm²"}, {"series": "on α-cristobalite SiO₂(101) with 4.9 single silanols per nm²: a precursor of Sn binds at O–H and loses NMe₂ as HNMe₂", "what_changes": "the rest of the precursor", "here": "Sn(tBu)(NMe₂)₃"}, {"series": "on α-cristobalite SiO₂(101) with 4.9 single silanols per nm²: Sn(tBu)(NMe₂)₃ binds at O–H and loses L as HL", "what_changes": "which ligand L reacts", "here": "NMe₂"}], "method": {"slab": "The slab was cut from the bulk crystal, with two sheets of tetrahedra. Its lowest layers are held at the bulk's places, and their cut bonds are capped with H. Its top was annealed with the learned potential PET-MAD-S 1.6, and r²SCAN+rVV10 then chose among several forms. The cell has r²SCAN+rVV10's own lattice constants. For this record DFT relaxed all but the 40 held atoms of the slab's 112 (Si₃₂H₁₆O₆₄), in a periodic cell of 12.86 by 12.86 Å at 99° (1.63 nm²) that is 27.5 Å high.", "dft": "Plane-wave PAW DFT in our DFT code, with a cutoff of 540 eV (around which the plane waves fade out), the Γ point alone, Gaussian smearing of 0.01 eV and a dipole correction. Each gas is one molecule in a box, at the same cutoff. Structures were converged on r²SCAN+rVV10's own forces, to 0.03 eV/Å unless a doubt says otherwise, by our optimiser, in which a learned potential only chooses the next point. Each energy is then a single point with a search for lower electronic states, magnetic ones included. The values in HSE06-D3(BJ), rev-vdW-DF2, RPBE and ωB97M-V are such single points on r²SCAN+rVV10's structures, and not those methods' own minima or saddles. RPBE has no dispersion term, so can put a state that dispersion binds, as it does a large adsorbed molecule, far too high.", "search": "Paths were searched with the potential PET-MAD (PET-MAD-S 1.6, learned from r²SCAN without spin), with D3(BJ) added. From 16 choices of reacting atoms it relaxed 217 poses with the bonds half made, tried to climb from 32 of them to saddles, and drove the bonds from 20 other starts, and found 36 paths, repeats included. The choices were of these sorts: at an OH bonded to one Si, with that group's own hydrogen; at an OH bonded to one Si, with the proton of a neighbour, an OH bonded to one Si; at an OH bonded to one Si, with that group's own hydrogen, from a start that also touches an OH bonded to one Si. A second learned potential made 189 further searches for saddles and relaxed 200 poses of the adsorbed gas. The path that is given began as the second potential's proposal. 8 of the lowest paths were then tried in DFT. The record gives one that runs downhill from the gas if there is one, and otherwise the lowest, preferring those without side reactions. A lower path, or another reaction altogether, may exist. Any barrier between the gas and the path's start wasn't searched for in DFT.", "zero_point_terms": "They are harmonic, from the vibrations of 16 atoms at and around the reacting bonds, with all the others held. Each is for r²SCAN+rVV10's own states, and needn't suit a method whose value is between others. None is given for a value whose free molecule isn't wholly among those atoms.", "warnings": "The optimiser's points go through the program's interface for dynamics, which can warn of a trajectory's energy whenever the search jumps to an unrelated structure. A real change of electronic state at a given structure shows against its single point, and is then listed as a doubt."}, "known_errors": ["This sort of step missed our check against measurements. Against 4 measured apparent activation energies, of silanes with silica's OH and of water with Al–CH₃, with zero-point terms added, r²SCAN+rVV10 was off by 0.27 eV on average (31% of their mean size), and too low in 2. On the same structures the error was 0.26 eV (30%) in HSE06-D3(BJ), 0.28 eV (33%) in rev-vdW-DF2, 0.48 eV (56%) in RPBE. Of 5 differences over 0.3 eV between those cases, r²SCAN+rVV10 had the right sign in 3, and was off by 0.45 eV (55%) on average. One reference was measured in supercritical CO₂, and one is our slope through two measured rates. No barrier of a metal precursor, or on a nitride, was checked. As a rough test of energies, one molecule's ligand exchanges in r²SCAN+rVV10 released this share of a whole cycle's measured heat, which includes the film's condensation: 72% for Al₂O₃.", "In 97 random steps of this kind, searched with one potential, a second search with twice the tries found a path more than 0.1 eV lower, or one with no barrier, in 16, where barriers averaged 0.9 eV. Three slower ones hadn't ended, and neither search can find a mechanism that wasn't among its routes.", "On our structures, mostly of non-metals, VASP's single points repeated 133 of r²SCAN+rVV10's barriers to 0.008 eV on average (1% of their mean size), and 159 reaction energies to 0.012 eV (1%). A finer k-mesh moved such values by under 0.01 eV on average (under 1%), and by 0.17 eV at most.", "Energies are electronic ones, extrapolated to no smearing, with no zero-point, thermal or entropy terms and no spin–orbit coupling. They hold for this slab and coverage, and the slab's size wasn't varied for this case."], "reacting_bonds": {"site_and_mechanism": "at an OH bonded to one Si, with that group's own hydrogen", "bonds_to_form": ["H109–N137", "Sn113–O105"], "bonds_to_break": ["O105–H109"], "bonds_free_to_break_or_stay": ["Sn113–N137"]}, "outcome": "No barrier was found along this path. DFT followed it downhill to the reacted state. It starts 0.41 eV below the reactants apart, with the gas's nearest atom 2.4 Å from one of the surface's. The gas can also stay whole, as the adsorbed complex, and the barrier from that is unknown. The path's largest rise is from the path's end to the products apart.", "values": [{"quantity": "barrier from the path's start to its end", "definition": "No saddle was found, in r²SCAN+rVV10. The other methods didn't test that.", "eV": {"r²SCAN+rVV10": 0.0}}, {"quantity": "largest rise", "definition": "Each method's own largest rise from one state to a later one, between the reactants and the products, among the states that it calculated, but for the adsorbed complex. In r²SCAN+rVV10 it's from the path's end to the products apart.", "eV": {"r²SCAN+rVV10": 0.44, "HSE06-D3(BJ)": 0.27, "rev-vdW-DF2": 0.32, "RPBE": 0.05, "ωB97M-V": 0.43}, "agreement": "The slab's 4 methods with dispersion span 0.17 eV, or 39% of r²SCAN+rVV10's value.", "zero_point_term_to_add_eV": {"r²SCAN+rVV10": -0.11}}, {"quantity": "adsorption energy", "definition": "The energy of the adsorbed complex less that of the reactants apart. It's negative where the gas binds, before it reacts. Only places near the reacting sites were searched.", "eV": {"r²SCAN+rVV10": -1.42, "HSE06-D3(BJ)": -1.4, "rev-vdW-DF2": -1.31, "RPBE": -0.02, "ωB97M-V": -1.29}, "agreement": "The slab's 4 methods with dispersion agree on the sign, and span 0.13 eV, or 9% of r²SCAN+rVV10's value."}, {"quantity": "reaction energy", "definition": "The energy of the products apart less that of the reactants apart. It's negative where the step releases energy. The surface after was relaxed from this path's end, and may not be in its lowest form.", "eV": {"r²SCAN+rVV10": -1.57, "HSE06-D3(BJ)": -1.6, "rev-vdW-DF2": -1.46, "RPBE": -0.65, "ωB97M-V": -1.47}, "agreement": "The slab's 4 methods with dispersion agree on the sign, and span 0.14 eV, or 9% of r²SCAN+rVV10's value. RPBE, without dispersion, has the same sign as r²SCAN+rVV10."}, {"quantity": "reaction energy to the lowest product found", "definition": "The same equation's energy, to the lowest product of a separate search over sites and conformers, which a learned potential proposed and DFT relaxed. No path to that product was calculated. This case's series take this value. Its route or site, before it relaxed: at an OH bonded to one Si, with the proton of a neighbour, an OH bonded to one Si. In it O98 is bonded to Si74 and Sn113; H102 is bonded to O105; O105 is bonded to H102 and Si81; Sn113 is bonded to O98, N146, N128 and C115. It's the lower of the two in r²SCAN+rVV10, but in RPBE the product of the plain reaction energy lies lower.", "eV": {"r²SCAN+rVV10": -1.72, "HSE06-D3(BJ)": -1.75, "rev-vdW-DF2": -1.59, "RPBE": -0.6, "ωB97M-V": -1.63}, "agreement": "The slab's 4 methods with dispersion agree on the sign, and span 0.16 eV, or 9% of r²SCAN+rVV10's value. RPBE, without dispersion, has the same sign as r²SCAN+rVV10."}, {"quantity": "reaction energy before anything leaves", "definition": "The energy of the path's end less that of the reactants apart.", "eV": {"r²SCAN+rVV10": -2.01, "HSE06-D3(BJ)": -1.86, "rev-vdW-DF2": -1.78, "RPBE": 0.05, "ωB97M-V": -1.9}, "agreement": "The slab's 4 methods with dispersion agree on the sign, and span 0.23 eV, or 11% of r²SCAN+rVV10's value. RPBE, without dispersion, has the opposite sign to r²SCAN+rVV10."}, {"quantity": "desorption energy of what leaves", "definition": "The energy of the products apart less that of the path's end. It includes the surface's relaxation afterwards, and no barrier to it was searched for.", "eV": {"r²SCAN+rVV10": 0.44, "HSE06-D3(BJ)": 0.27, "rev-vdW-DF2": 0.32, "RPBE": -0.71, "ωB97M-V": 0.43}, "agreement": "The slab's 4 methods with dispersion agree on the sign, and span 0.17 eV, or 39% of r²SCAN+rVV10's value. RPBE, without dispersion, has the opposite sign to r²SCAN+rVV10.", "zero_point_term_to_add_eV": {"r²SCAN+rVV10": -0.11}}], "states": {"about": "All of these are r²SCAN+rVV10's, unless a key names another method. An atom's number is its place in the cell, and a bonded neighbour is any atom within about 1.3 times the sum of the covalent radii, which at a saddle can be a mere contact. Energies count from the surface before the step, with any arriving gas far away. Stiff vibrations are the harmonic ones above 1300 cm⁻¹, of the atoms around the reacting bonds alone. A slab's gap and edges are those of the whole thin slab at its k-points, surface states and underside included, so they aren't the material's own. Where a molecule has no bound empty level, its LUMO is a state of its box. The dipole is the whole cell's, and is positive where its positive end is on top.", "in_order": [{"state": "the surface before the step", "is": "a minimum", "lengths_Å": {"O105–H109": 0.96}, "stiff_vibrations_per_cm": [3799], "bonded_neighbours_Å": {"O105": "H109 0.96, Si81 1.63", "H109": "O105 0.96"}, "bader_charges_e": {"O105": -1.45, "H109": 0.62}, "gap_eV": {"r²SCAN+rVV10": 6.72, "HSE06-D3(BJ)": 7.77}, "band_edges_from_the_vacuum_eV": {"r²SCAN+rVV10": {"highest_filled": -8.31, "lowest_empty": -1.59}, "HSE06-D3(BJ)": {"highest_filled": -9.17, "lowest_empty": -1.4}}, "dipole_e_Å": -0.08}, {"state": "the arriving gas", "is": "a molecule of SnC₁₀H₂₇N₃", "lengths_Å": {"Sn113–N137": 2.03}, "bonded_neighbours_Å": {"Sn113": "N137 2.03, N128 2.04, N146 2.05, C115 2.19", "N137": "C136 1.45, C138 1.45, Sn113 2.03"}, "bader_charges_e": {"Sn113": 1.97, "N137": -1.25}, "homo_lumo_gap_eV": {"r²SCAN+rVV10": 4.04, "HSE06-D3(BJ)": 4.73}}, {"state": "the adsorbed complex", "is": "a minimum off the path, the lowest that was found with the gas whole, which may lie at another site", "energy_eV": -1.42, "lengths_Å": {"Sn113–N137": 2.07, "N128–H101": 1.63, "N137–H109": 1.7}, "bonded_neighbours_Å": {"H101": "O97 1.01", "H109": "O105 1.00", "Sn113": "N128 2.07, N137 2.07, N146 2.08, C115 2.21", "N128": "C127 1.46, C129 1.46, Sn113 2.07", "N137": "C136 1.46, C138 1.46, Sn113 2.07"}, "bader_charges_e": {"H101": 0.63, "H109": 0.64, "Sn113": 1.92, "N128": -1.22, "N137": -1.21, "sum over the atoms from the gas": 0.21}, "gap_eV": {"r²SCAN+rVV10": 4.13, "HSE06-D3(BJ)": 5.15}, "dipole_e_Å": 1.27}, {"state": "the path's start", "is": "no minimum, but the point from which DFT's free relaxation began, as the potential's search placed it", "energy_eV": -0.41, "lengths_Å": {"H109–N137": 2.36, "Sn113–O105": 4.9, "O105–H109": 0.97, "Sn113–N137": 2.08}}, {"state": "the path's end", "is": "a minimum", "energy_eV": -2.01, "lengths_Å": {"H109–N137": 1.02, "Sn113–O105": 2.09, "O105–H109": 2.14, "Sn113–N137": 2.32}, "bonded_neighbours_Å": {"O105": "Si81 1.58, Sn113 2.09", "H109": "N137 1.02", "Sn113": "O105 2.09, N128 2.10, N146 2.11, N137 2.32, C115 2.22", "N137": "H109 1.02, C138 1.47, C136 1.48, Sn113 2.32"}, "bader_charges_e": {"O105": -1.56, "H109": 0.43, "Sn113": 2.06, "N137": -1.11}, "gap_eV": {"r²SCAN+rVV10": 3.53, "HSE06-D3(BJ)": 4.41}, "dipole_e_Å": 0.56}, {"state": "the surface after the step", "is": "a minimum", "lengths_Å": {"Sn113–O105": 1.96}, "bonded_neighbours_Å": {"O105": "Si81 1.59, Sn113 1.96", "Sn113": "O105 1.96, N128 2.06, N146 2.07, C115 2.20"}, "bader_charges_e": {"O105": -1.54, "Sn113": 1.98}, "gap_eV": {"r²SCAN+rVV10": 3.84, "HSE06-D3(BJ)": 4.81}, "band_edges_from_the_vacuum_eV": {"r²SCAN+rVV10": {"highest_filled": -5.32, "lowest_empty": -1.48}, "HSE06-D3(BJ)": {"highest_filled": -5.96, "lowest_empty": -1.16}}, "dipole_e_Å": 0.98}, {"state": "the leaving gas", "is": "a molecule of C₂H₇N", "lengths_Å": {"H109–N137": 1.01}, "bonded_neighbours_Å": {"H109": "N137 1.01", "N137": "H109 1.01, C136 1.45, C138 1.45"}, "bader_charges_e": {"H109": 0.34, "N137": -1.03}, "homo_lumo_gap_eV": {"r²SCAN+rVV10": 5.15, "HSE06-D3(BJ)": 5.6}}]}, "structures": {"about": "Positions in Å of the reacting groups and the atoms that hold them, with the vacuum along +z. The slab is periodic in its plane, so two bonded atoms may be printed a cell apart. The minima and saddles are r²SCAN+rVV10's.", "the path's start": "Si81 5.07 12.32 12.86; O105 4.81 11.68 14.32; H109 5.28 11.92 15.14; Sn113 5.76 13.16 18.89; C114 5.09 15.41 17.05; C115 5.87 15.28 18.36; C116 5.17 16.06 19.47; C117 7.30 15.80 18.17; H118 4.06 15.06 17.15; H119 5.05 16.47 16.75; H120 5.57 14.86 16.23; H121 5.70 15.99 20.42; H122 5.11 17.12 19.20; H123 4.15 15.70 19.63; H124 7.25 16.86 17.87; H125 7.84 15.27 17.39; H126 7.89 15.75 19.09; C127 7.41 13.67 21.41; N128 6.80 12.66 20.57; C129 6.43 11.49 21.35; H130 6.75 14.01 22.23; H131 7.71 14.55 20.83; H132 8.32 13.28 21.89; H133 5.93 10.75 20.72; H134 5.75 11.73 22.18; H135 7.32 11.03 21.79; C136 7.55 12.19 16.72; N137 6.24 11.92 17.30; C138 6.17 10.51 17.72; H139 7.60 13.23 16.36; H140 7.73 11.54 15.86; H141 8.38 12.03 17.42; H142 6.31 9.85 16.85; H143 5.19 10.30 18.15; H144 6.94 10.25 18.46; C145 3.28 12.87 20.59; N146 3.89 12.48 19.33; C147 2.92 12.20 18.30; H148 4.05 13.13 21.32; H149 2.70 12.03 21.01; H150 2.60 13.72 20.49; H151 2.25 13.05 18.09; H152 3.43 11.93 17.37; H153 2.29 11.35 18.59", "the path's end": "Si81 4.99 12.32 12.80; O105 4.81 11.64 14.21; H109 6.06 10.05 14.92; Sn113 4.55 11.79 16.28; C114 3.95 14.64 15.38; C115 4.81 13.98 16.46; C116 4.30 14.44 17.83; C117 6.26 14.39 16.25; H118 2.90 14.37 15.46; H119 4.01 15.73 15.50; H120 4.29 14.42 14.37; H121 4.87 14.03 18.66; H122 4.37 15.53 17.87; H123 3.25 14.17 17.99; H124 6.33 15.48 16.29; H125 6.64 14.08 15.28; H126 6.93 14.00 17.03; C127 5.83 11.70 19.06; N128 4.70 11.24 18.30; C129 4.05 10.14 18.98; H130 5.51 12.13 20.03; H131 6.37 12.49 18.53; H132 6.55 10.90 19.30; H133 3.22 9.74 18.40; H134 3.65 10.46 19.95; H135 4.74 9.30 19.19; C136 7.59 11.08 15.79; N137 6.32 10.34 15.87; C138 6.41 9.16 16.74; H139 7.51 11.85 15.02; H140 8.41 10.40 15.53; H141 7.80 11.54 16.75; H142 7.24 8.52 16.42; H143 5.48 8.60 16.70; H144 6.58 9.48 17.76; C145 1.58 11.43 16.84; N146 2.62 11.00 15.91; C147 2.61 9.55 15.70; H148 1.58 12.52 16.92; H149 1.69 11.01 17.85; H150 0.60 11.12 16.45; H151 1.64 9.25 15.28; H152 3.38 9.27 14.98; H153 2.76 8.97 16.62"}, "run_times": ["search for the step's paths with the learned potential PET-MAD and D3(BJ) (153 atoms): 8,443 s on 16 vCPUs (AMD EPYC).", "first guesses at the step's saddles with the learned potential PET-MAD and D3(BJ) (153 atoms): 1,155 s on 16 vCPUs (AMD EPYC).", "searches for saddles and their ends with a learned potential, and not DFT, 3 runs (153 atoms): 46 to 219 s each on one shared H100.", "turning groups about their bonds, with no energies: 5 s on 4 vCPUs (AMD EPYC).", "relaxations with a learned potential, and not DFT, 2 runs (143 to 153 atoms): 28 to 51 s each on one shared H100.", "checks of the proposed structures with the learned potential PET-MAD and D3(BJ), 2 runs (153 atoms): 82 to 261 s each on 8 vCPUs (AMD EPYC, Intel Xeon).", "r²SCAN+rVV10 relaxation in our DFT code, with the learned potential PET-MAD choosing the steps, 10 runs (112 to 153 atoms): 40 to 518 s each on 16 vCPUs (AMD EPYC, Intel Xeon).", "r²SCAN+rVV10 single point in our DFT code, with a search for lower electronic states, 12 runs (112 to 153 atoms): 43 to 188 s each on 16 vCPUs (AMD EPYC, Intel Xeon).", "r²SCAN+rVV10 relaxation of a molecule in our DFT code, with the learned potential PET-MAD choosing the steps (41 atoms): 99 s on 16 vCPUs (Intel Xeon).", "r²SCAN+rVV10 single point of a molecule in our DFT code, with a search for lower electronic states (41 atoms): 117 s on 16 vCPUs (Intel Xeon).", "r²SCAN+rVV10 search for saddles and their ends in our DFT code, with the learned potential PET-MAD choosing the steps (153 atoms): 3,050 s on 16 vCPUs (Intel Xeon).", "search for the lowest product with the learned potential PET-MAD and D3(BJ) (153 atoms): 951 s on 16 vCPUs (AMD EPYC).", "r²SCAN+rVV10 relaxation of a molecule in our DFT code, with the learned potential PET-MAD choosing the steps, 2 runs (10 atoms): 26 to 91 s each on 8 vCPUs (AMD EPYC, Intel Xeon).", "r²SCAN+rVV10 single point of a molecule in our DFT code, with a search for lower electronic states, 2 runs (10 atoms): 25 to 79 s each on 8 vCPUs (AMD EPYC, Intel Xeon).", "rev-vdW-DF2 single point in our DFT code, with a search for lower electronic states, 2 runs (112 to 143 atoms): 34 to 54 s each on 16 vCPUs (AMD EPYC).", "RPBE single point in our DFT code, with a search for lower electronic states, 2 runs (112 to 143 atoms): 29 to 147 s each on 16 vCPUs (AMD EPYC, Intel Xeon).", "HSE06-D3(BJ) single point in our DFT code, with a search for lower electronic states (143 atoms): 23 s on one H100.", "ωB97M-V single point in our DFT code, with a search for lower electronic states (143 atoms): 46 s on one H100.", "rev-vdW-DF2 single point of a molecule in our DFT code, with a search for lower electronic states (41 atoms): 41 s on 16 vCPUs (Intel Xeon).", "RPBE single point of a molecule in our DFT code, with a search for lower electronic states (41 atoms): 28 s on 16 vCPUs (Intel Xeon).", "HSE06-D3(BJ) single point of a molecule in our DFT code, with a search for lower electronic states (41 atoms): 17 s on one H100.", "ωB97M-V single point of a molecule in our DFT code, with a search for lower electronic states (41 atoms): 32 s on one H100.", "rev-vdW-DF2 single point of a molecule in our DFT code, with a search for lower electronic states (10 atoms): 63 s on 8 vCPUs (Intel Xeon).", "RPBE single point of a molecule in our DFT code, with a search for lower electronic states (10 atoms): 41 s on 8 vCPUs (Intel Xeon).", "HSE06-D3(BJ) single point of a molecule in our DFT code, with a search for lower electronic states (10 atoms): 79 s on 8 vCPUs (Intel Xeon).", "ωB97M-V single point of a molecule in our DFT code, with a search for lower electronic states (10 atoms): 204 s on 8 vCPUs (Intel Xeon).", "HSE06-D3(BJ) single point in our DFT code, with a search for lower electronic states (112 atoms): 18 s on one H200.", "ωB97M-V single point in our DFT code, with a search for lower electronic states (112 atoms): 29 s on one H200.", "rev-vdW-DF2 single points on 3 structures in our DFT code, with a search for lower electronic states (153 atoms): 156 s on 16 vCPUs (AMD EPYC).", "RPBE single points on 3 structures in our DFT code, with a search for lower electronic states (153 atoms): 173 s on 16 vCPUs (Intel Xeon).", "HSE06-D3(BJ) single points on 3 structures in our DFT code, with a search for lower electronic states (153 atoms): 64 s on one H100.", "ωB97M-V single points on 3 structures in our DFT code, with a search for lower electronic states (153 atoms): 116 s on one H100.", "r²SCAN+rVV10 force constants by finite differences in our DFT code, 5 runs (41 to 153 atoms): 117 to 2,398 s each on 16 vCPUs (AMD EPYC, Intel Xeon).", "r²SCAN+rVV10 force constants by finite differences in our DFT code (10 atoms): 732 s on 8 vCPUs (Intel Xeon)."]}